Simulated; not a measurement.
{"formula": "Sr2IrAuAl4", "space_group": "Amm2", "property": "relaxed structure and formation energy", "method": {"name": "r²SCAN", "program": "our DFT code", "known_error": "On alloys and other crystals with few anions or none in our tests, it missed measured formation enthalpies by 0.05 eV per atom and volumes by 1.5% on average. Its competing phases and elements may have used any of our builds. Put on one zero, their energies agreed within 0.13 meV per atom in nine of ten, but about one magnetic run in fifty ended in another state."}, "notes": ["A learned potential took the relaxation's first steps, and DFT finished it. No distortion of lower symmetry was looked for, except any that an order of spins or orbitals brings, so the crystal may be unstable against one.", "The values with spin–orbit coupling rest on a further run, with no atom moved. All the others leave it out. In our tests on six compounds, our DFT code and VASP differed by 0.01 eV per atom on average in the coupling's effect on the formation energy.", "The hull is built from a list of measured and predicted phases of these elements, in the same method. Most of those were relaxed by a learned potential and then loosely by DFT, which in a few left the potential's cell as it was.", "In our tests the cohesive energies of 22 transition metals missed by 0.4 eV per atom on average, and a compound carries its elements' errors in proportion.", "The states at the Fermi level are averaged over about 0.1 eV.", "A label such as Sr1 counts that element's sites, in the structure's order.", "The formation energy is relative to fcc Sr (ferromagnetic in r²SCAN, unlike the real metal; the moments lower that metal by about 8 meV per Sr atom), fcc Ir, fcc Au and fcc Al.", "Our list of phases has no other structure of this formula, so none was compared."], "structure": {"cell": {"a": 7.4, "b": 4.238, "c": 11.562}, "sites": [["Sr", "2a", 0, 0, 0], ["Sr", "2b", 0.5, 0, 0.0981], ["Ir", "2a", 0, 0, 0.2667], ["Au", "2b", 0.5, 0, 0.825], ["Al", "4c", 0.1803, 0, 0.7282], ["Al", "4c", 0.301, 0, 0.3686]], "relaxed_in": "r²SCAN", "before_relaxation": {"source": "a calculated one from the Open Quantum Materials Database", "space_group": "Amm2", "cell": {"a": 7.452, "b": 4.249, "c": 11.486}, "sites": [["Sr", "2a", 0, 0, 0], ["Sr", "2b", 0.5, 0, 0.1007], ["Ir", "2a", 0, 0, 0.2684], ["Au", "2b", 0.5, 0, 0.8265], ["Al", "4c", 0.1812, 0, 0.7256], ["Al", "4c", 0.2992, 0, 0.3744]]}}, "values": {"formation_energy_eV_per_atom": -0.66, "energy_above_hull_meV_per_atom": 32, "cohesive_energy_eV_per_atom": 4.22, "band_gap_eV": 0.0, "states_at_fermi_level_per_eV_per_atom": 0.44, "unenhanced_sommerfeld_coefficient_mJ_per_K2_per_mol_of_atoms": 1.04, "density_g_per_cm3": 6.16, "volume_Å3_per_atom": 22.66, "magnetic_order": "none", "formation_energy_with_spin_orbit_eV_per_atom": -0.671, "band_gap_with_spin_orbit_eV": 0.0, "states_at_fermi_level_with_spin_orbit_per_eV_per_atom": 0.44, "dimensions_of_bonding": 3, "is_polar": true, "nearest_neighbours_Å": {"Ir–Al": 2.52, "Au–Al": 2.62, "Sr–Ir": 3.08, "Sr–Au": 3.16}, "neighbours": {"Sr1": "3 Ir (1 at 3.08 and 2 at 3.43 Å), 10 Al (2 at 3.41, 4 at 3.43 and 4 at 3.64 Å) and 2 Sr at 3.87 Å", "Sr2": "3 Au (1 at 3.16 and 2 at 3.37 Å), 10 Al (2 at 3.46, 4 at 3.51 and 4 at 3.70 Å) and 2 Sr at 3.87 Å", "Ir": "6 Al (2 at 2.52 and 4 at 2.54 Å) and 3 Sr (1 at 3.08 and 2 at 3.43 Å)", "Au": "6 Al (2 at 2.62 and 4 at 2.63 Å) and 3 Sr (1 at 3.16 and 2 at 3.37 Å)", "Al1": "2 Ir at 2.54 Å, 1 Au at 2.62 Å, 3 Al (1 at 2.67 and 2 at 2.82 Å) and 5 Sr (1 at 3.41, 2 at 3.51 and 2 at 3.64 Å)", "Al2": "1 Ir at 2.52 Å, 2 Au at 2.63 Å, 3 Al (2 at 2.82 and 1 at 2.95 Å) and 5 Sr (2 at 3.43, 1 at 3.46 and 2 at 3.70 Å)"}, "lowest_mixture_of_other_formulas": [{"formula": "Sr2Ir3Al9", "space_group": "Cmcm", "share_of_atoms": 0.583, "formation_energy_eV_per_atom": -0.737, "structure_is_by_analogy": true}, {"formula": "SrAuAl", "space_group": "P2_13", "share_of_atoms": 0.271, "formation_energy_eV_per_atom": -0.682, "structure_is_from": "Alexandria"}, {"formula": "Sr3Au2", "space_group": "R-3", "share_of_atoms": 0.087, "formation_energy_eV_per_atom": -0.693, "structure_is_from": "the Materials Project"}, {"formula": "Sr7Al10", "space_group": "R-3m", "share_of_atoms": 0.059, "formation_energy_eV_per_atom": -0.29, "structure_is_by_analogy": true}], "energy_above_that_mixture_meV_per_atom": 32}, "notes_on_the_results": {"notes": ["No moments survive from a start with parallel spins."]}, "run_times": {"relaxation_and_ground_state": ["The learned potential PET-MAD, first guess at the structure, which DFT may not use (8 atoms): 16 s on 4 vCPUs (AMD EPYC).", "Our DFT code, r²SCAN single point, 4 runs (8 atoms): from 12 s (48 k-points, spin-polarised) to 25 s (540 k-points) on 4 vCPUs (AMD EPYC), summing to 69 s.", "Our DFT code, r²SCAN relaxation, 2 runs (8 atoms): 10 s (240 k-points, 6 steps) and 19 s (540 k-points, 4 steps) on 16 vCPUs (AMD EPYC).", "Our DFT code, r²SCAN single point with band energies (8 atoms, 240 k-points, bands at 204 k-points): 7 s on 16 vCPUs (AMD EPYC).", "Our DFT code, r²SCAN single point with density of states (8 atoms, 108 k-points, 864-point k-mesh for the density of states): 24 s on 4 vCPUs (AMD EPYC).", "Our DFT code, r²SCAN+SOC single point with density of states (8 atoms, 108 k-points, 864-point k-mesh for the density of states): 23 s on 16 vCPUs (AMD EPYC).", "Together these used 23 vCPU-minutes."]}}